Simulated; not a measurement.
{"formula": "TiPd4Au2", "space_group": "C2/m", "property": "orbital make-up of the electronic states", "method": {"name": "r²SCAN, with Löwdin's projections of the states", "program": "our DFT code", "known_error": "In our tests on 61 crystals, our DFT code and VASP agreed within 0.05 eV on a centre and 1 point on a share nine times in ten, but another choice of orbitals often changes a share by 10 to 60% of itself, and typically moves a centre by 0.1 eV, or by 0.3 for an early metal's d and 0.7 for a metal's p."}, "notes": ["Our DFT code projects the states on free atoms' orbitals, made orthogonal by Löwdin's method, and our own script averages over energy, so counts and shares are approximate.", "A shell's centre is the mean energy of the middle 80% of its filled states, over all its element's atoms, and its marks are the means around their 10% and 90% points. Its count includes its share of the bonds, so a formally empty shell has one too.", "Energies are from the Fermi level, and states are counted down to −12 eV, or −17 for Ti 3d. A shell may have gaps between its marks, so its centre is a mean and needn't be a level. Weight in a distant band can pull a mark far out, and the centre too.", "Densities of states are of both spins, and are converged to about 5%, except beside narrow peaks and in dips. Those at the Fermi level are averaged over about 0.1 eV, so beside a steep edge they take in its tail.", "The rest of the states lies in shells that aren't named, such as most elements' outer s, or in no orbital, as between the atoms. Most metals' empty p shells aren't projected on, so their neighbours' counts and shares take in part of that weight.", "These states are calculated without spin–orbit coupling, which would split Au 5d."], "values": {"filled_shells": {"Ti 3d": {"electrons_per_atom": 2.6, "centre_eV": -2.49, "lower_mark_eV": -5.0, "upper_mark_eV": -0.2}, "Pd 4d": {"electrons_per_atom": 9.3, "centre_eV": -2.88, "lower_mark_eV": -5.1, "upper_mark_eV": -1.1}, "Au 5d": {"electrons_per_atom": 9.7, "centre_eV": -4.53, "lower_mark_eV": -6.1, "upper_mark_eV": -2.0}}, "states_at_the_fermi_level_per_eV_per_atom": 0.65, "mean_states_per_eV_per_atom_in_ranges_from_the_fermi_level": {"−1.5 to 0 eV": 0.9, "−0.3 to 0 eV": 0.56, "0 to 0.3 eV": 0.74, "0 to 1.5 eV": 0.71}, "shares_at_the_fermi_level_percent": {"Ti 3d": 35, "Pd 4d": 30, "Au 5d": 7, "the rest": 28}, "states_at_the_fermi_level_per_eV_per_atom_of_its_element": {"Ti 3d": 1.57, "Pd 4d": 0.34, "Au 5d": 0.17}}, "structure": {"cell": {"a": 9.015, "b": 3.86, "c": 6.338, "beta": 97.59}, "sites": [["Ti", "2a", 0, 0, 0], ["Pd", "4i", 0.2892, 0, 0.8661], ["Pd", "4i", 0.4307, 0, 0.2745], ["Au", "4i", 0.1433, 0, 0.4234]], "relaxed_in": "r²SCAN", "starting_structure": "a calculated one from the Alexandria database"}, "ground_state": {"method": "r²SCAN", "program": "our DFT code", "energy_above_hull_meV_per_atom": 43, "magnetic_order": "none"}, "notes_on_the_results": {"notes": ["Within 1.5 eV of the Fermi level the density of states, per eV and atom and averaged over about 0.1 eV, is highest (1.58) at the lower end of that range. Within 1.5 eV of the Fermi level it is lowest (0.41) at +0.65 eV."]}, "run_times": {"this_property": ["Our DFT code, r²SCAN single point with density of states (7 atoms, 600 k-points, 3,971-point k-mesh for the density of states): 29 s on 16 vCPUs (AMD EPYC)."]}}